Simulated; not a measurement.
{"formula": "Rb2Ag4S3", "space_group": "C2/m", "property": "point defect", "of": {"defect": "Ba on Rb's site", "site": ["Rb", "4i", 0.3113, 0, 0.1581]}, "method": {"name": "r²SCAN supercell at one k-point, searched from several starting structures in PBEsol, corrected for its size, and set against HSE06's band edges", "program": "VASP 6.6.1, with our DFT code for the band edges and the permittivity, and pydefect 0.10.1 for the correction"}, "notes": ["Only the nearest neighbours are listed, so longer bonds may be left out.", "The remaining notes are on the crystal's structure and ground state.", "r²SCAN puts Cu's and Ag's filled d levels too high, so such a compound's gap is typically 0.6 to 1.1 eV too narrow, and can close."], "caution": "Some of these results are doubtful; see the notes after them.", "structure": {"cell": {"a": 18.093, "b": 4.3, "c": 11.851, "beta": 108.39}, "sites": [["Rb", "4i", 0.1688, 0, 0.3407], ["Rb", "4i", 0.3113, 0, 0.1581], ["Ag", "4i", 0.0841, 0, 0.5833], ["Ag", "4i", 0.0873, 0, 0.0079], ["Ag", "4i", 0.4813, 0, 0.8688], ["Ag", "4i", 0.4882, 0, 0.6258], ["S", "4i", 0.0324, 0, 0.7742], ["S", "4i", 0.347, 0, 0.8929], ["S", "4i", 0.3614, 0, 0.4596]], "relaxed_in": "r²SCAN", "starting_structure": "a calculated one from the Materials Project"}, "values": {"host_band_gap_eV": 0.94, "stable_charges": [1, 0], "transition_levels": [{"charges": "+1/0", "above_valence_band_eV": 0.92, "below_conduction_band_eV": 0.02, "kind": "shallow donor"}], "formation_energy_with_fermi_level_at_valence_band_top_eV": {"+1": 0.17, "0": 1.08}, "formation_energy_with_fermi_level_in_mid_gap_eV": 0.63, "growth_for_these_energies": {"favours_the_defect": "most", "chemical_potentials_from_elements_at_0_K_eV": {"Ba": -4.26, "Rb": -1.82}, "in_equilibrium_with": ["elemental Ag", "solid RbAgS from Alexandria", "solid BaS from the Materials Project"]}}, "ground_state": {"method": "r²SCAN", "program": "our DFT code", "energy_above_hull_meV_per_atom": 1, "magnetic_order": "none"}, "notes_on_the_results": {"notes": ["Charges from +1 to −1 were calculated, in a supercell of 54 atoms whose images lie 11.1 Å apart. There, at one mean-value k-point, away from Γ, VASP relaxed eleven defect structures with PBEsol, and then, with r²SCAN, the best at each charge that the defect held. A relaxation stops, often at its first step in the second functional, once it is predicted to gain under 4 meV more in the first or 8 meV in the second, and that gain is counted. One that runs out of steps may have up to 50 meV left. The size correction (after Kumagai and Oba) uses a static permittivity of 8 to 22 by axis, from our DFT code's perturbation theory with r²SCAN. That functional gives this crystal a direct gap of only 0.44 eV, so the permittivity is a rough one, from a coarse k-mesh that avoids the points of high symmetry.", "Aligned by the mean electrostatic potential, HSE06's valence-band top lies 0.42 eV below r²SCAN's, and its conduction-band bottom 0.10 eV above r²SCAN's, whose gap is 0.42 eV with the supercell's settings. Unless it is said below, a deep level stays put while those edges move, so its depth changes by that edge's shift.", "The level (+1/0) is shallow: no deeper state of its electron was found by a search that began in PBEsol, and a hydrogen-like model with a calculated band mass of 0.31 free-electron masses binds it by roughly 0.022 eV.", "At a charge of +1, it has 6 S at 3.27 to 3.41 Å, 7 Ag at 3.69 to 3.85 Å and 1 Rb at 3.98 Å, where Rb had 6 S at 3.40 to 3.48 Å, 7 Ag at 3.72 to 3.88 Å and 1 Rb at 3.85 Å.", "These energies put the crystal 1 meV per atom above its competing phases of other formulas, which is within the functional's error, so it is taken as level with them, which narrows the chemical potentials' range or fixes them.", "It didn't settle on every site, so a lower one may have been missed. At a charge of −1 the extra electrons spread widely from each of the search's usual starting structures that settled in PBEsol, whose conduction band lies too low. So four distorted starting structures were relaxed again at a k-point where that band lies 0.33 eV higher. None gave a settled structure with those electrons localised in the gap. A DX centre isn't ruled out."], "on_the_method": {"known_error": "Twenty donors' levels were 0.15 eV from measured ones on average, but the seven deeper than 0.1 eV were 0.4 off and the worst 1.4; formation energies were 0.5 eV off for Schottky and Frenkel pairs, nearly all in halides, and a like calculation of neutral oxygen vacancies was 0.8 eV off."}}, "run_times": {"this_property": ["Our DFT code, r²SCAN single point (18 atoms, 24 k-points): 15 s on 4 vCPUs (AMD EPYC).", "Our DFT code, HSE06 single point, 2 runs (18 atoms, 60 k-points): 3.3 to 4.1 min each on 32 vCPUs (AMD EPYC).", "Our DFT code, r²SCAN single point with band energies (18 atoms, 60 k-points, bands at 4 k-points): 25 s on 4 vCPUs (AMD EPYC).", "Our DFT code, r²SCAN DFPT permittivity and Born charges with their ground state (18 atoms, 25 k-points): 4.7 min on 16 vCPUs (AMD EPYC).", "Our DFT code, r²SCAN DFPT Γ-point phonons with their ground state (18 atoms, 25 k-points): 23 min on 16 vCPUs (AMD EPYC).", "pydefect, finite-size charge corrections, 10 runs: 2 to 3 s each on 4 vCPUs (AMD EPYC), summing to 24 s.", "Its runs, timed or not, include those on the perfect crystal, and any on an element, but not those behind its hull of competing phases."]}}